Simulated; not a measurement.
{"formula": "BN", "space_group": "P6_3mc", "property": "electronic permittivity and Born charges", "method": {"name": "HSE06 perturbation theory, with the ions held, on the structure from r²SCAN", "program": "dft", "known_error": "In our tests of HSE06 on 19 crystals without moments, the electronic permittivity was typically 2% from the measured one, and at worst 35% too low."}, "notes": ["The indices and the reflectance, at normal incidence, hold well below the gap and above the vibrations, and the polarisability is by Clausius and Mossotti's relation. A single permittivity is a mean over directions, and the single index and the reflectance follow from the mean electronic permittivity. The principal indices are listed lowest first, and the birefringence is their spread.", "Tensors have x along a and y in the plane of a and b, and a Born tensor is that of the atom at its site's listed position, with a row for each direction of the field.", "The structure's stability wasn't tested in HSE06.", "The remaining notes are on the crystal's structure and ground state.", "The gap in r²SCAN is typically 20 to 30% too narrow, by our tests."], "structure": {"cell": {"a": 2.544, "c": 4.208}, "sites": [["B", "2b", "1/3", "2/3", 0], ["N", "2b", "1/3", "2/3", 0.3746]], "relaxed_in": "r²SCAN", "starting_structure": "a calculated one from the Materials Project"}, "values": {"electronic_permittivity": 4.41, "refractive_index": 2.1, "principal_refractive_indices": [2.088, 2.088, 2.124], "birefringence": 0.036, "reflectance_below_the_gap": 0.126, "electronic_polarisability_Å3_per_formula_unit": 1.5, "electronic_permittivity_tensor": [[4.36, 0, 0], [0, 4.36, 0], [0, 0, 4.51]], "born_charges_e": [{"site": "B", "mean": 1.93, "tensor": [[1.9, 0, 0], [0, 1.9, 0], [0, 0, 2.0]]}, {"site": "N", "mean": -1.93, "tensor": [[-1.9, 0, 0], [0, -1.9, 0], [0, 0, -2.0]]}]}, "measured": ["Measured on BN (zincblende, F-43m): electronic permittivity 4.46 (300 K).", "Measured on BN (F-43m): electronic permittivity 4.46.", "Measured on BN (phase not stated): electronic permittivity 4.5.", "Measured on BN (cubic (zincblende), F-43m): refractive index 2.117 (at 589 nm, 300 K).", "Measured on BN (phase not stated): refractive index 2.117 (at 589 nm, cation coordination 4, mean if anisotropic).", "Measured on BN (phase not stated): refractive index 2.1 (long-wavelength electronic limit).", "Measured on BN (hexagonal layered (hBN), P63/mmc): size of the birefringence 0.9 (single crystal, at 250 nm, optically negative, imaging spectroscopic ellipsometry)."], "ground_state": {"method": "r²SCAN", "program": "dft", "energy_above_hull_meV_per_atom": 78, "magnetic_order": "none"}, "notes_on_the_results": {"notes": ["The remaining notes are on the crystal's structure and ground state.", "The crystal lies 78 meV per atom above another structure of this formula, a measured one (COD 9008997) in space group P6_3/mmc, whose strongest bonds, judged by their lengths, form layers."]}, "run_times": {"this_property": ["HSE06 single point (4 atoms, 144 k-points): 5 s on 16 vCPUs (AMD EPYC).", "HSE06 DFPT permittivity and Born charges with their ground state (4 atoms, 144 k-points, 600-point k-mesh for the field's response in a reduced basis, 864-point k-mesh for the sum of the electric susceptibility, 75-point k-mesh for the exact exchange in that response): 56 s on 16 vCPUs (AMD EPYC).", "Together these used 16 vCPU-minutes."]}}